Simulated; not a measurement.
{"formula": "BiF5", "space_group": "I4/m", "property": "effective masses", "method": {"name": "r²SCAN+rVV10 without spin–orbit coupling or phonons, as the bare bands' conductivity masses, averaged over each edge's carriers at 300 K", "program": "The DFT code and BoltzTraP2 26.3.1"}, "notes": ["A carrier's mass is the harmonic mean over directions.", "The distance to the next band is the least at one k-point, among the states within 0.1 eV of the edge.", "Spin–orbit coupling on its heavy atoms can change the masses markedly.", "Coordinates of k are in the reciprocal axes of the conventional cell.", "The remaining notes are on the crystal's structure and ground state.", "The gap of a halide in r²SCAN+rVV10 is typically 25 to 35% too narrow, by our tests."], "caution": "Some of these results are doubtful; see the notes after them.", "values": {"electron_mass_mₑ": 0.96, "electron_masses_by_direction_mₑ": {"in the ab plane": 1.1, "along c": 0.82}, "electron_density_of_states_mass_mₑ": 0.93, "effective_density_of_conduction_states_at_300_K_per_cm3": 2.2e+19, "conduction_bottom_at": "Γ", "distance_to_the_next_conduction_band_eV": "over 5", "hole_mass_mₑ": 11, "hole_masses_by_direction_mₑ": {"in the ab plane": 9.2, "along c": 20}, "hole_density_of_states_mass_mₑ": 20, "effective_density_of_valence_states_at_300_K_per_cm3": 2.2e+21, "valence_top_at": "near k = (0.4, 0.58, 0)", "distance_to_the_next_valence_band_eV": 0.08}, "structure": {"cell": {"a": 6.29, "c": 4.26}, "sites": [["Bi", "2a", 0, 0, 0], ["F", "2b", 0, 0, 0.5], ["F", "8h", 0.1019, 0.2954, 0]], "relaxed_in": "r²SCAN+rVV10", "starting_structure": "a measured one from the Crystallography Open Database"}, "ground_state": {"method": "r²SCAN+rVV10", "program": "dft", "energy_above_hull_meV_per_atom": 0, "magnetic_order": "none"}, "notes_on_the_results": {"notes": ["Electrons, whose edge lies at Γ: 1.05 mₑ in the ab plane and 0.82 along c, with a harmonic mean of 0.96. Their density-of-states mass, with all bands and valleys, is 0.93 mₑ. At the edge's own wavevector, the next band lies 8.70 eV higher. Among the states within 0.1 eV of the edge, that vertical distance falls to about 8.44 eV.", "HSE06 puts the valence top at zone-boundary point k = (0.5, 0.5, 0), so the holes' masses may differ from these.", "The remaining notes are on the crystal's structure and ground state.", "Its volume ends 8% smaller than in the measured structure from which it began. The calculation leaves out thermal and zero-point expansion.", "Learned potentials relaxed some other structures of this formula and put them higher, and DFT didn't calculate them, so one may still be lower."], "on_the_method": {"known_error": "We have no test on bands as narrow as its holes', whose masses depend strongly on the functional, and whose real carriers often hop as small polarons, while in our tests the electrons' masses of 12 semiconductors were 8% off HSE06's."}}, "run_times": {"this_property": ["r²SCAN+rVV10 single point with band energies, 4 runs (6 atoms, 108 k-points): from 6 s (bands at 1 k-point) to 11 s (bands at 303 k-points) on 4 vCPUs, summing to 32 s.", "r²SCAN+rVV10 single point with band energies, 2 runs (6 atoms, 108 k-points, bands at 320 k-points): 4 to 9 s each on 16 vCPUs (AMD EPYC).", "BoltzTraP2, band interpolation and Boltzmann transport (6 atoms, 6 bands, 425 irreducible k-points): 10 s on 4 vCPUs (Intel Xeon).", "Together these used 6.3 vCPU-minutes."]}}